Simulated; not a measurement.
{"formula": "BaYNiSe3", "space_group": "Cmcm", "property": "altermagnetism and spin splitting", "method": {"name": "r²SCAN+rVV10", "program": "dft", "known_error": "Its classing of a given order agreed with a second analysis for all 137 antiferromagnets in our tests, so it is as sure as the calculated order and structure."}, "notes": ["The remaining notes are on the crystal's structure and ground state.", "Without a U, r²SCAN+rVV10 can turn an insulating sulfide or selenide with moments into a metal, as r²SCAN did GaV₄S₈ in our tests, though most such metals had no gap in HSE06 either.", "r²SCAN+rVV10 can give a metal moments that are too large, or that the real one lacks, and can choose the wrong order."], "caution": "The crystal's structure or ground state is in some doubt; see the notes after the results.", "values": {"is_altermagnet": false, "largest_spin_moment_within_a_sphere_μB": 0.88}, "structure": {"cell": {"a": 4.133, "b": 13.879, "c": 10.553}, "sites": [["Ba", "4c", 0, 0.2547, 0.25], ["Y", "4a", 0, 0, 0], ["Ni", "4c", 0, 0.5296, 0.25], ["Se", "4c", 0, 0.9333, 0.25], ["Se", "8f", 0, 0.3656, 0.5647]], "relaxed_in": "r²SCAN+rVV10", "starting_structure": "a calculated one from the Alexandria database"}, "ground_state": {"method": "r²SCAN+rVV10", "program": "dft", "energy_above_hull_meV_per_atom": 50, "magnetic_order": "antiferromagnetic", "kind_of_order_is_decided_in_this_method": false}, "notes_on_the_results": {"notes": ["In the calculated order, spins are parallel out to 4.13 Å, and opposed in half of the Ni–Ni pairs at 5.34 Å and in half at 6.75 Å. The real crystal's pattern can be another.", "It isn't an altermagnet, since a translation takes one spin's atoms to the other's, which makes the two spins' bands the same at every k-point. None of the orders that were searched is one.", "The remaining notes are on the crystal's structure and ground state.", "The magnetic order is undecided, since the lowest states are too close to rank with confidence.", "In its magnetic order, a distortion strains the crystal by up to 0.9% and shifts atoms by up to 0.07 Å, which is averaged out in the structure that is given."]}}